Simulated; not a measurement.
{"step": "C2H4* → 2 CH2*", "face": "Mo(110)", "about": "Part of a network of reactions for the thermal atomic layer deposition of Mo on itself. The slab was cut from the crystal at rev-vdW-DF2's lattice (a = 3.149 Å), and is 6.7 Å thick, with its lowest 50% of atoms held. In rev-vdW-DF2's tests of this slab with Cl, CO and an adatom, a finer k-mesh than the energies' moved an energy of adsorption by up to 0.03 eV (1.5%), a wider cell (where the site was the same) by 0.02 eV (0.8%), and more held layers by 0.02 eV (0.9%), where the percentages are of those energies' mean size. ", "method": "Plane-wave PAW DFT in our DFT code. rev-vdW-DF2 made the structures and vibrations, from starts that learned potentials proposed, and r²SCAN+rVV10, optB88-vdW and RPBE are single points on those structures. optB88-vdW is close kin to rev-vdW-DF2, so their agreement shows little, and RPBE has no dispersion, so it binds large fragments too weakly. A star marks what is adsorbed. Each fragment is alone in its cell on a clean face, where a film that grows is crowded and rough. Energies are electronic, with no zero-point energy unless they say so. The slab is Mo64, with its lowest 32 atoms held, in a cell of 1.12 nm² by 22.5 Å, with a dipole correction. Its k-mesh is 2×2 shifted for structures and 3×3 for energies, which are extrapolated from a Gaussian smearing of 0.2 eV. Each energy had a search for lower electronic states. rev-vdW-DF2's also tested for a magnet, and the other methods have spin only where it found one. Wavenumbers are with the slab held still, so by the reduced mass the stretch of a bond to one of its atoms is too low, by up to about half where that atom is much the lighter. Reactants and products are each at their lowest found, and apart, from runs that aren't among those timed here. Free molecules and solids were relaxed in rev-vdW-DF2 too, in cells and meshes of their own, and each method has one cutoff for them and the slab. Atoms count as bonded within 1.22 times the sum of their covalent radii plus 0.1 Å, and hollows of different stacking aren't told apart.", "search": "The learned potential PET-MAD began 18 scans and 40 guesses with the bonds half made, and refined the lowest, which it also tried at 24 other places. Another learned potential climbed from 32 copies of the lowest tops. DFT tried 2 of the lowest paths, and a lower one may exist. Moves between sites and conformers are taken to be faster than the step. One calculator jumped between all these structures, which is the likely cause of any warning on its trajectory's energy.", "known_errors": ["Against 15 barriers of small molecules on Ru, Rh, Ir and NiAl, derived from measurements (three are those of functionals that match molecular beams, one of them RPBE), the mean absolute error was 0.41 eV (46% of the mean size) in rev-vdW-DF2, 0.50 (55%) in r²SCAN+rVV10, 0.35 (39%) in optB88-vdW and 0.16 (18%) in RPBE. On average rev-vdW-DF2 put the 7 from the gas 0.56 eV (77%) too low, the 5 splittings on the surface 0.29 eV (31%) too low and the 3 recombinations 0.28 eV (22%) too high. In rev-vdW-DF2, 29 differences between them of over 0.2 eV (0.87 on average) were 58% off, and 86% had the right sign. So rev-vdW-DF2 missed our pass mark (0.2 eV and 25%, with differences under 50% off and 85% right in sign). RPBE met it. Trends between faces are barely tested. No measured case had a halogen, a precursor or a large ligand, or was on Mo or a silicide.", "A random 162 steps were searched again on PET-MAD alone, about three times as hard and from another seed. In rev-vdW-DF2 its top was over 0.1 eV lower (about 14% of a typical barrier) in 24, and that much higher in 11. Only 10 of the lower ones were converged saddles that lead to the products, and those were at most 0.5 eV lower.", "As a test of the program alone, VASP made r²SCAN+rVV10 single points on the same structures for 1099 steps of smaller fragments without spin. Its barriers differed from our DFT code's by a mean 0.004 eV (0.6% of their mean size), and by at most 0.03."], "outcome": "The top is a saddle that was converged on DFT's forces, with a negative curvature along its mode. DFT relaxations from its two sides gave the structures before and after it. Those could stop at 0.05 eV/Å, so either may be a shelf and no true minimum.", "top_above_the_reactants_eV": {"rev-vdW-DF2": 0.88, "r²SCAN+rVV10": 0.92, "optB88-vdW": 0.89, "RPBE": 0.93, "range": "0.05 eV, 6% of their mean size (0.04 eV without RPBE)"}, "top_above_the_free_molecule_eV": {"rev-vdW-DF2": -0.91, "r²SCAN+rVV10": -1.12, "optB88-vdW": -0.77, "RPBE": -0.02, "range": "1.10 eV, 156% of their mean size (0.35 eV without RPBE)", "signs": "too near zero to tell"}, "reaction_energy_eV": {"rev-vdW-DF2": -0.08, "r²SCAN+rVV10": -0.2, "optB88-vdW": -0.05, "RPBE": -0.06, "range": "0.15 eV, of values near zero (0.15 eV without RPBE)", "signs": "agree"}, "rates": {"about": "By transition-state theory, at kT/h over the highest in free energy of the top and the two sides, with no tunnelling, diffusion or count of equivalent paths. Where two fragments meet, a constant is per site, and is to be multiplied by both coverages. The adsorbate's atoms vibrate harmonically on a rigid slab, with imaginary modes and those under 50 cm⁻¹ raised to that, which understates the entropy of what is loosely bound.", "°C": [200, 300, 400], "forward": {"rev-vdW-DF2_zero_point_change_to_the_top_eV": -0.1, "rev-vdW-DF2_prefactor_over_the_top_at_300_°C_per_s": "9.4e+12", "log10_rate_constant_per_s": {"rev-vdW-DF2": [4.5, 6.1, 7.2], "r²SCAN+rVV10": [4.2, 5.8, 6.9], "optB88-vdW": [4.5, 6.0, 7.1], "RPBE": [4.1, 5.7, 6.9], "range": [0.4, 0.4, 0.3], "range_without_RPBE": [0.3, 0.3, 0.3]}}, "backward": {"rev-vdW-DF2_zero_point_change_to_the_top_eV": 0.09, "rev-vdW-DF2_prefactor_over_the_top_at_300_°C_per_s": "4.3e+11", "log10_rate_constant_per_s": {"rev-vdW-DF2": [0.5, 2.4, 3.7], "r²SCAN+rVV10": [-1.2, 1.0, 2.5], "optB88-vdW": [0.7, 2.5, 3.8], "RPBE": [0.2, 2.1, 3.5], "range": [1.9, 1.5, 1.3], "range_without_RPBE": [1.9, 1.5, 1.3]}}, "from_the_gas": {"about": "Of an ideal gas that is trapped at every collision, and then either leaves or takes this step, on 15 sites a nm².", "collisions_per_site_and_s_at_10_Pa": [15000.0, 14000.0, 13000.0], "log10_chance_per_collision": {"rev-vdW-DF2": [0.0, 0.0, 0.0], "r²SCAN+rVV10": [0.0, 0.0, 0.0], "optB88-vdW": [0.0, 0.0, 0.0], "RPBE": [-2.7, -2.8, -2.9], "range": [2.7, 2.8, 2.9], "range_without_RPBE": [0.0, 0.0, 0.0]}}}, "in_rev-vdW-DF2": {"apart": {"C2H4*": "C to 2 Mo; H to 1 Mo (×2); C to 3 Mo", "CH2*": "C to 3 Mo; H to 1 Mo"}, "along_the_path": {"before": {"eV_against_the_top_on_the_structures_mesh": -0.87, "parting_C1–C4_Å": 1.51, "bonded": "C to 2 Mo; H to 1 Mo (×2); C to 3 Mo"}, "top": {"eV_against_the_top_on_the_structures_mesh": 0.0, "parting_C1–C4_Å": 2.14, "bonded": "C to 2 Mo; H to 1 Mo (×2); C to 3 Mo"}, "after": {"eV_against_the_top_on_the_structures_mesh": -0.95, "parting_C1–C4_Å": 3.33, "bonded": "C to 4 Mo; H to 1 Mo (×2); C to 3 Mo"}}, "at_the_top": {"bonds_to_the_slab_Å": {"C1–Mo(s)": [2.08, 2.34], "H3–Mo(s)": [2.05], "C4–Mo(s)": [2.23, 2.31, 2.35], "H6–Mo(s)": [2.07]}, "own_bonds_Å": {"C1–H2": 1.1, "C1–H3": 1.15, "C4–H5": 1.1, "C4–H6": 1.14}, "bader_charge_e": -1.09, "bader_charges_e": {"C1": -0.56, "H2": 0.07, "H3": -0.02, "C4": -0.62, "H5": 0.07, "H6": -0.03}, "work_function_eV": {"clean": 4.84, "with_it": 4.44}, "d_band_centre_of_the_bonded_atoms_when_clean_eV": -0.21, "largest_move_of_a_slab_atom_Å": 0.11, "wavenumbers_cm-1": "451i 216 263 280 449 504 533 557 611 688 836 862 1382 1418 2496 2514 2972 2991", "structure_Å": "C1 0.00 0.00 1.69; H2 0.30 0.53 2.61; H3 0.05 -1.10 2.00; C4 -2.14 0.09 1.64; H5 -2.37 0.63 2.57; H6 -2.13 -1.00 1.98; Mo(s) 0.29 -1.62 0.03; Mo(s) -0.76 1.02 0.03; Mo(s) -2.52 -1.57 0.02; Mo(s) -3.44 1.01 0.08"}}, "notes": ["No barrier was sought between the gas and its adsorbed state."], "run_times": ["a search for a fragment's poses with the learned potential PET-MAD (70 atoms): 62 s on 16 vCPUs (AMD EPYC).", "a search for a step's saddles with the learned potential PET-MAD (70 atoms): 395 s on 16 vCPUs (AMD EPYC).", "rev-vdW-DF2 search for a saddle and its ends in our DFT code, with the learned potential PET-MAD choosing the steps (70 atoms): 807 s on 16 vCPUs (AMD EPYC).", "rev-vdW-DF2 relaxation of a slab in our DFT code (64 atoms): 29 s on 16 vCPUs (AMD EPYC).", "rev-vdW-DF2 single point on a slab in our DFT code, with a search for lower electronic states, 3 runs (64 to 70 atoms): 19 to 280 s each on 16 vCPUs (AMD EPYC).", "r²SCAN+rVV10 single point on a slab in our DFT code, with a search for lower electronic states, 2 runs (64 to 70 atoms): 111 to 123 s each on 16 vCPUs (AMD EPYC).", "optB88-vdW single point on a slab in our DFT code, with a search for lower electronic states, 2 runs (64 to 70 atoms): 37 to 40 s each on 16 vCPUs (AMD EPYC).", "RPBE single point on a slab in our DFT code, with a search for lower electronic states, 2 runs (64 to 70 atoms): 32 to 35 s each on 16 vCPUs (AMD EPYC).", "searches for saddles and their ends with a learned potential, and not DFT (70 atoms): 14 s on one shared H100.", "rev-vdW-DF2 force constants of an adsorbate by finite differences in our DFT code (70 atoms): 455 s on 16 vCPUs (AMD EPYC)."]}